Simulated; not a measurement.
{"formula": "Nd2Ti2O5S2", "space_group": "I4/mmm", "property": "point defect", "of": {"defect": "O vacancy", "site": ["O", "8g", 0, 0.5, 0.0958]}, "method": {"name": "DD-RSH-CAM supercell at one k-point, with the atoms held where r²SCAN left them after a search in PBEsol, and corrected for its size", "program": "VASP 6.6.1, with our DFT code for the band gap and the permittivities, and pydefect 0.10.1 for the correction", "known_error": "Seven anion vacancies' levels were 0.2 eV from measured ones on average."}, "notes": ["The remaining notes are on the crystal's structure and ground state.", "Nd is calculated as trivalent, with its 4f electrons held in the core, so their moment and levels are left out. Its PAW file is pslibrary's, regenerated with an added f projector that was set by agreement with VASP.", "The gap in r²SCAN is typically 20 to 30% too narrow, by our tests."], "caution": "Some of these results are doubtful; see the notes after them.", "structure": {"cell": {"a": 3.847, "c": 23.306}, "sites": [["Nd", "4e", 0, 0, 0.3349], ["Ti", "4e", 0, 0, 0.0769], ["O", "2a", 0, 0, 0], ["O", "8g", 0, 0.5, 0.0958], ["S", "4e", 0, 0, 0.2032]], "relaxed_in": "r²SCAN", "starting_structure": "a measured one from the Crystallography Open Database"}, "values": {"host_band_gap_eV": 2.75, "stable_charges": [2, 1, 0], "further_charges_may_be_stable": true, "transition_levels": [{"charges": "+2/+1", "above_valence_band_eV": 1.77, "below_conduction_band_eV": 0.98}, {"charges": "+1/0", "above_valence_band_eV": 2.32, "below_conduction_band_eV": 0.43}]}, "ground_state": {"method": "r²SCAN", "program": "our DFT code", "energy_above_hull_meV_per_atom": 0, "magnetic_order_without_4f_moments": "none"}, "notes_on_the_results": {"notes": ["Charges from +2 to 0 were calculated, in a supercell of 99 atoms whose images lie 11.5 Å apart. There, at one mean-value k-point, away from Γ, VASP relaxed seven defect structures with PBEsol, and then, with r²SCAN, the best at each charge that the defect held. A relaxation stops, often at its first step in the second functional, once it is predicted to gain under 4 meV more in the first or 8 meV in the second, and that gain is counted. One that runs out of steps may have up to 50 meV left. The size correction (after Kumagai and Oba) uses a static permittivity of 24 to 117 by axis. Of two sites it is on the one that is lowest at a charge of +2, by 0.09 eV in PBEsol. Its other charges were started only there, and on another site its levels may differ.", "VASP then ran DD-RSH-CAM on three of the defect's structures and on the perfect cell, with the atoms held. Those are the states that were stable in r²SCAN or might become so, and the hybrid hasn't tested any other charge. The valence-band top is the perfect cell's highest level, moved by r²SCAN's step from its k-point to the true top, and the gap of 2.8 eV is DD-RSH-CAM's by our DFT code. The 4f electrons of Nd are held in the core, so any band edge, level or trapping that they would bring is left out. DD-RSH-CAM's share of exact exchange falls from 100% at short range to 16% at long range, which is the inverse of the crystal's electronic permittivity, and is half way between at 0.4 Å. Where a band edge is made of d levels whose shell isn't full, DD-RSH-CAM's gap can be far too wide: by 1 to 3 eV in the monoxides from MnO to NiO (Liu et al., 2020, J. Phys.: Condens. Matter 32, 015502). In our tests it is 0.7 eV too wide in TiO₂, whose shell is empty, and in LiCoO₂, whose cobalt has no moment, it is 6.5 eV where HSE06 gives 4.2.", "As the Fermi level rises through the gap, the defect's charge goes from +2 to +1, then 0. (+2/+1) lies 1.77 eV above the valence-band top and 0.98 eV below the conduction-band bottom. (+1/0) lies 2.32 eV above the valence-band top and 0.43 eV below the conduction-band bottom. No negative state was found to be stable in the gap.", "Counting from the valence-band top, the study from r²SCAN's energies, in HSE06's gap of 2.0 eV, has (+2/0) at 1.67 eV. That puts (+2/0) 0.36 eV below HSE06's conduction-band bottom.", "At a charge of +2, its 2 nearest Ti (at first 1.97 Å away) move about 0.2 Å outwards. At a charge of +1, with one unpaired electron and 74% of the atoms' spin on one Ti, its 2 nearest Ti (at first 1.97 Å away) move about 0.15 Å outwards. At a charge of 0, its 2 nearest Ti (at first 1.97 Å away) move about 0.1 Å outwards.", "At a charge of +1, DD-RSH-CAM leaves a force of 1.0 eV/Å, net of any in the perfect cell, on an atom, so that state might gain up to some tenths of an eV by relaxing.", "No run was made at a negative charge, since the search stops where PBEsol shows no level of the defect's own for more electrons, so such a state isn't ruled out."]}, "run_times": {"this_property": ["Our DFT code, r²SCAN DFPT permittivity and Born charges with their ground state (11 atoms, 128 k-points, 512-point k-mesh for the field's response in a reduced basis, 1,536-point k-mesh for the sum of the electric susceptibility): 3.6 min on 16 vCPUs (AMD EPYC).", "Our DFT code, RPA@r²SCAN dielectric matrix at one q-point with its ground state (11 atoms, 9 k-points, 719 empty bands, 150 eV screening cutoff): 14 s on 16 vCPUs (Intel Xeon).", "Our DFT code, DD-RSH-CAM single point (11 atoms, 147 k-points): 72 s on 16 vCPUs (Intel Xeon).", "Our DFT code, DD-RSH-CAM's screened stand-in single point with band energies (11 atoms, 147 k-points, bands at 2 k-points): 1.7 min on 16 vCPUs (Intel Xeon).", "Our DFT code, r²SCAN single point (11 atoms, 49 k-points): 8 s on 4 vCPUs (Intel Xeon).", "Our DFT code, HSE06 single point with band energies (11 atoms, 147 k-points, bands at 2 k-points): 2.1 min on 16 vCPUs (Intel Xeon).", "Our DFT code, r²SCAN single point with band energies (11 atoms, 144 k-points, bands at 4 k-points): 9 s on 4 vCPUs (Intel Xeon).", "Our DFT code, r²SCAN DFPT Γ-point phonons, permittivity and Born charges with their ground state (11 atoms, 128 k-points, 512-point k-mesh for the field's response in a reduced basis, 1,536-point k-mesh for the sum of the electric susceptibility): 11 min on 16 vCPUs (AMD EPYC).", "pydefect, finite-size charge corrections, 10 runs: 2 to 8 s each on 4 vCPUs, summing to 36 s.", "Its runs, timed or not, include those on the perfect crystal, and the semilocal search for the defect's structures."]}}